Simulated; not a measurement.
{"formula": "YAg2GaS4", "space_group": "P1", "property": "point defect", "of": {"defect": "S vacancy", "site": ["S", "1a", 0.3479, 0.3088, 0.6533]}, "method": {"name": "HSE06 supercell at one k-point, with the atoms held where r²SCAN left them after a search in PBEsol, and corrected for its size", "program": "VASP 6.6.1, with our DFT code for the band gap and the permittivities, and pydefect 0.10.1 for the correction", "known_error": "Seven anion vacancies' levels were 0.5 eV from measured ones on average."}, "notes": ["Only the nearest neighbours are listed, so longer bonds may be left out.", "The remaining notes are on the crystal's structure and ground state.", "r²SCAN puts Cu's and Ag's filled d levels too high, so such a compound's gap is typically 0.6 to 1.1 eV too narrow, and can close."], "caution": "Some of these results are doubtful; see the notes after them.", "structure": {"cell": {"a": 7.535, "b": 7.786, "c": 7.801, "alpha": 103.25, "beta": 109.99, "gamma": 112.96}, "sites": [["Ag", "1a", 0, 0, 0], ["Ag", "1a", 0.2212, 0.9388, 0.4368], ["Ag", "1a", 0.4782, 0.1818, 0.1636], ["Ag", "1a", 0.7244, 0.4127, 0.9578], ["Y", "1a", 0.3793, 0.5927, 0.9736], ["Y", "1a", 0.8565, 0.0787, 0.4417], ["Ga", "1a", 0.4332, 0.5495, 0.5205], ["Ga", "1a", 0.9695, 0.5799, 0.5732], ["S", "1a", 0.2873, 0.372, 0.1832], ["S", "1a", 0.3479, 0.3088, 0.6533], ["S", "1a", 0.3521, 0.7784, 0.6914], ["S", "1a", 0.4241, 0.8868, 0.2559], ["S", "1a", 0.812, 0.7776, 0.6268], ["S", "1a", 0.8255, 0.7899, 0.1558], ["S", "1a", 0.8793, 0.3556, 0.2738], ["S", "1a", 0.929, 0.3911, 0.7578]], "relaxed_in": "r²SCAN", "starting_structure": "a calculated one from the Alexandria database"}, "values": {"host_band_gap_eV": 1.76, "stable_charges": null, "transition_levels": [{"charges": "+2/0", "above_valence_band_eV": null, "below_conduction_band_eV": null}]}, "ground_state": {"method": "r²SCAN", "program": "our DFT code", "energy_above_hull_meV_per_atom": 92, "magnetic_order": "none"}, "notes_on_the_results": {"notes": ["Charges from +2 to 0 were calculated, in a supercell of 64 atoms whose images lie 12.2 Å apart. There, at one mean-value k-point, away from Γ, VASP relaxed eight defect structures with PBEsol, and then, with r²SCAN, the best at each charge that the defect held. A relaxation stops, often at its first step in the second functional, once it is predicted to gain under 4 meV more in the first or 8 meV in the second, and that gain is counted. One that runs out of steps may have up to 50 meV left. The size correction (after Kumagai and Oba) uses a static permittivity of 10.6 to 13.5 by axis. Of three sites it is on the one that is lowest at a charge of +2, by 0.28 and 0.71 eV in PBEsol. Its other charges were started only there, and on another site its levels may differ. Of the eight sites that S has, only three were calculated.", "VASP then ran HSE06 on two of the defect's structures and on the perfect cell, with the atoms held. Those are the states that were stable in r²SCAN or might become so, and the hybrid hasn't tested any other charge. The valence-band top is the perfect cell's highest level, moved by r²SCAN's step from its k-point to the true top, and the gap of 1.8 eV is HSE06's by our DFT code.", "As the Fermi level rises through the gap, the defect's charge seems to go from +2 to 0. (+2/0) isn't settled: at a charge of +1, not every starting structure settled in the search for a distortion that traps its electron. Whatever that state's energy, the charges +2 and 0 cross 1.14 eV above the valence-band top and 0.62 eV below the conduction-band bottom. The charge of 0 may not be stable at all, since the state at a charge of +1 may lie lower. No negative state was found to be stable in the gap.", "Counting from the valence-band top, the study from r²SCAN's energies, in the same gap, has (+2/0) unsettled at 1.04 eV.", "At a charge of +2, one Ag atom nearby moves 1.3 Å away from the site, and then has 4 S at 2.47 to 2.88 Å, while one other Ag atom moves 1.1 Å away from the site. At a charge of 0, one Ag atom nearby moves 1.2 Å towards the site, and then has 2 S at 2.62 to 2.96 Å, 1 Ga at 2.74 Å and 2 Ag at 2.78 to 3.18 Å, while one other Ag atom moves 1.1 Å towards the site.", "No run was made at a negative charge, since the search stops where PBEsol shows no level of the defect's own for more electrons, so such a state isn't ruled out. Not every starting structure settled in the search for a distortion that traps an electron at a charge of +2, so a lower state at a charge of +1 may have been missed.", "The study in r²SCAN has these doubts, which the hybrid hasn't tested. A separate search, for the crystal's doping limits, found this defect lower, with a formation energy at the valence-band top of 5.29 eV at a charge of −2, though perhaps on another site. So a stable charge or a level may be missing or wrong here."]}, "run_times": {"this_property": ["Our DFT code, r²SCAN single point (16 atoms, 3×3×3 k-mesh): 25 s on 4 vCPUs (Intel Xeon).", "Our DFT code, HSE06 single point (16 atoms, 48 k-points): 3.5 min on 32 vCPUs (Intel Xeon).", "Our DFT code, r²SCAN single point with band energies (16 atoms, 4×4×4 k-mesh, bands at 4 k-points): 21 s on 16 vCPUs (Intel Xeon).", "Our DFT code, r²SCAN DFPT Γ-point phonons, permittivity and Born charges with their ground state (16 atoms, 4×4×4 k-mesh, further k-points of its own for the field's response): 5.7 min on 16 vCPUs (Intel Xeon).", "pydefect, finite-size charge corrections, 11 runs: 2 to 4 s each on 4 vCPUs (AMD EPYC), summing to 28 s.", "Its runs, timed or not, include those on the perfect crystal, and the semilocal search for the defect's structures."]}}